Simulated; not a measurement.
{"formula": "Rb3ScO3", "space_group": "C2/m", "property": "electric field gradients and quadrupole couplings", "method": {"name": "r²SCAN", "program": "dft", "known_error": "In our tests on 74 crystals, 83 quadrupole couplings of various elements lay typically 10% from the measured ones, and within 25% four times in five, though small ones can be far off."}, "notes": ["The gradients are for atoms at rest. Vzz is the tensor's principal value of largest size. A coupling is the size of eQVzz/h, for the isotope's tabulated quadrupole moment Q (Stone, IAEA, INDC(NDS)-0833, 2021). A site's number counts its element's sites in the structure's order.", "The remaining notes are on the crystal's structure and ground state.", "The gap in r²SCAN is typically 20 to 30% too narrow, by our tests."], "caution": "The crystal's structure or ground state is in some doubt; see the notes after the results.", "structure": {"cell": {"a": 7.516, "b": 11.826, "c": 6.997, "beta": 101.23}, "sites": [["Rb", "4g", 0, 0.1988, 0], ["Rb", "4h", 0, 0.262, 0.5], ["Rb", "4i", 0.3649, 0, 0.1449], ["Sc", "4i", 0.1703, 0, 0.6474], ["O", "4i", 0.0989, 0, 0.3497], ["O", "8j", 0.2054, 0.3651, 0.2336]], "relaxed_in": "r²SCAN", "starting_structure": "a calculated one from the Open Quantum Materials Database"}, "values": {"sites": {"Rb1": {"Vzz_1e21_V_per_m2": 0.47, "asymmetry": 0.09, "isotope": "87Rb", "quadrupole_coupling_size_MHz": 1.52, "highest_NQR_line_MHz": 0.761}, "Rb2": {"Vzz_1e21_V_per_m2": -4.86, "asymmetry": 0.51, "isotope": "87Rb", "quadrupole_coupling_size_MHz": 15.7, "highest_NQR_line_MHz": 8.17}, "Rb3": {"Vzz_1e21_V_per_m2": -7.8, "asymmetry": 0.4, "isotope": "87Rb", "quadrupole_coupling_size_MHz": 25.2, "highest_NQR_line_MHz": 12.9}, "Sc": {"Vzz_1e21_V_per_m2": 5.88, "asymmetry": 0.35, "Vzz_axis": "at 90° to its shortest bond (to O)", "isotope": "45Sc", "quadrupole_coupling_size_MHz": 31.3, "highest_NQR_line_MHz": 6.61}, "O1": {"Vzz_1e21_V_per_m2": -2.28, "asymmetry": 0.42, "isotope": "17O", "quadrupole_coupling_size_MHz": 1.41, "highest_NQR_line_MHz": 0.409}, "O2": {"Vzz_1e21_V_per_m2": -2.66, "asymmetry": 0.65, "isotope": "17O", "quadrupole_coupling_size_MHz": 1.65, "highest_NQR_line_MHz": 0.461}}}, "ground_state": {"method": "r²SCAN", "program": "dft", "energy_above_hull_meV_per_atom": 5, "magnetic_order": "none"}, "notes_on_the_results": {"notes": ["The remaining notes are on the crystal's structure and ground state.", "The crystal lies 5 meV per atom above another structure of this formula, one built by analogy in space group P2_1/c."]}, "run_times": {"this_property": ["r²SCAN single point with electric field gradients (14 atoms, 128 k-points): 34 s on 4 vCPUs (Intel Xeon)."]}}